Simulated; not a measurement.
{"formula": "La2ZnSe4", "space_group": "P2_1/m", "property": "refractive index and optical absorption", "method": {"name": "r²SCAN+rVV10 by independent particles, moved to HSE06's gap, without excitons, local fields, phonons or spin–orbit coupling", "program": "dft", "known_error": "In our tests on 54 crystals with direct gaps over 1.2 eV, it missed the refractive index measured below the gap by 3% on average, while Abbe numbers were about a quarter too high, and absorption near the edge was often only half the measured."}, "notes": ["r²SCAN+rVV10 misplaces the f levels of La, so the transitions from or to them are unreliable.", "Coordinates of k are in the reciprocal axes of the conventional cell."], "caution": "Some of these results are doubtful; see the notes after them.", "values": {"refractive_index_at_long_wavelengths": 2.76, "electronic_permittivity": 7.62, "refractive_index_at_589_nm": 3.07, "refractive_index_at_589_nm_by_polarisation": {"along b": 3.01, "perpendicular to the bc plane": 3.08, "along c": 3.13}, "birefringence_at_long_wavelengths": 0.141, "birefringence_at_589_nm": 0.124, "abbe_number": null, "onset_of_direct_absorption_at_1_per_μm_eV": 2.39, "onset_above_band_gap_eV": 1.5, "onset_of_direct_absorption_at_10_per_μm_eV": 2.79, "direct_absorption_at_589_nm_per_μm": 0.42, "efficiency_of_an_ideal_solar_cell_0.5_μm_thick_by_direct_absorption_percent": 6.1}, "structure": {"cell": {"a": 6.805, "b": 6.868, "c": 8.273, "beta": 107.83}, "sites": [["La", "2e", 0.2274, 0.25, 0.0576], ["La", "2e", 0.2431, 0.25, 0.5608], ["Zn", "2e", 0.76, 0.25, 0.1918], ["Se", "2e", 0.5648, 0.25, 0.8944], ["Se", "2e", 0.5649, 0.25, 0.3897], ["Se", "4f", 0.0113, 0.5105, 0.2564]], "relaxed_in": "r²SCAN+rVV10", "starting_structure": "a calculated one from the Alexandria database"}, "ground_state": {"method": "r²SCAN+rVV10", "program": "dft", "energy_above_hull_meV_per_atom": 85, "magnetic_order": "none"}, "notes_on_the_results": {"notes": ["Every transition is moved up by 0.31 eV, which makes the least direct gap 1.18 eV, as in HSE06. The band gap in HSE06 is 0.89 eV, and without phonons nothing is absorbed between the two.", "The transition across r²SCAN+rVV10's least direct gap, at the zone-boundary point k = (0.5, 0, 0), is forbidden or nearly so: its Kane energy 2|p|²/m is under 0.01 eV. The first transition at that point whose mean Kane energy is 1 eV or more lies 1.22 eV higher.", "Direct absorption that is under 1 per μm, but can still matter in a thick piece, begins at the least direct gap of 1.18 eV.", "Some polarisation reaches 1 per μm at 2.33 eV, and at 2.45 eV all of them do, a spread of 0.12 eV. The first polarisation lies perpendicular to the bc plane and the last along b, 90° apart.", "Up to 8 eV, the mean ε₂, smoothed by 0.1 eV, has a peak of 13 at 4.9 eV.", "Light of 589 nm lies above the direct gap, so the index there is the real part of a complex one, which we haven't tested and which can change fast with the wavelength. The mean index rises by 0.3708 from 656 to 486 nm, for an Abbe number of 5.6, which doesn't count, since the crystal absorbs at or near those wavelengths.", "Sunlight (AM1.5G) offers 52.1 mA/cm² above the band gap of 0.89 eV, of which a film 500 nm thick on a mirror, with no reflection at its front, absorbs 11.8 by direct transitions. With only the radiative loss of a perfect absorber with that gap, a film's efficiency would be 6.1%.", "The onsets share the error of HSE06's gap. In our tests on 27 semiconductors to which it gave under 1 eV, HSE06 missed the measured gap by 0.2 eV on average.", "The remaining notes are on the crystal's structure and ground state.", "At its size, the gap in r²SCAN+rVV10 is typically 20 to 40% too narrow, by our tests, and can be under half the real one."]}, "run_times": {"this_property": ["HSE06 single point with band energies (14 atoms, 54 k-points, bands at 3 k-points): 33 s on 32 vCPUs (AMD EPYC).", "r²SCAN+rVV10 single point with independent-particle optics (14 atoms, 100 k-points, 213 bands, k·p interpolation between the k-points): 61 s on 16 vCPUs (AMD EPYC).", "r²SCAN+rVV10 single point with independent-particle optics (14 atoms, 100 k-points, 1 k-point for the optics, 70 empty bands): 24 s on 16 vCPUs (AMD EPYC).", "Together these used 40 vCPU-minutes."]}}